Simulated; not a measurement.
{"formula": "CaZrSiO5", "space_group": "C2/c", "property": "orbital make-up of the electronic states", "method": {"name": "r²SCAN, with Löwdin's projections of the states", "program": "our DFT code", "known_error": "In our tests on 61 crystals, our DFT code and VASP agreed within 0.05 eV on a centre and 1 point on a share nine times in ten, but another choice of orbitals often changes a share by 10 to 60% of itself, and typically moves a centre by 0.1 eV, or by 0.3 for an early metal's d and 0.7 for a metal's p."}, "notes": ["Our DFT code projects the states on free atoms' orbitals, made orthogonal by Löwdin's method, and our own script averages over energy, so counts and shares are approximate.", "A shell's centre is the mean energy of the middle 80% of its filled states, over all its element's atoms, and its marks are the means around their 10% and 90% points. Its count includes its share of the bonds, so a formally empty shell has one too.", "What a shell has below the lowest energy that is counted, as in the 2s bands of N, O and F, is left out, so its count can be short.", "Energies are from the valence-band top, and states are counted down to −12 eV. A shell may have gaps between its marks, so its centre is a mean and needn't be a level. Weight in a distant band can pull a mark far out, and the centre too.", "The shares of the highest filled and the lowest empty state are means over any states that are degenerate with them. Those within 0.3 eV can differ, since a flatter band nearby can outweigh that state.", "The rest of the states lies in shells that aren't named, such as most elements' outer s, or in no orbital, as between the atoms. Most metals' empty p shells aren't projected on, so their neighbours' counts and shares take in part of that weight.", "The empty d shell of Ca is projected on for the shares, and not for the counts.", "The d shell of Ca is wide enough to take in part of the neighbours' states, so its weight in the filled states can be too high.", "The remaining notes are on the crystal's structure and ground state.", "The gap in r²SCAN is typically 20 to 30% too narrow, by our tests."], "structure": {"cell": {"a": 6.745, "b": 8.947, "c": 7.383, "beta": 113.17}, "sites": [["Ca", "4e", 0, 0.3353, 0.25], ["Zr", "4a", 0, 0, 0], ["Si", "4e", 0, 0.6792, 0.25], ["O", "4e", 0, 0.0881, 0.25], ["O", "8f", 0.1081, 0.2147, 0.6318], ["O", "8f", 0.1734, 0.4343, 0.9072]], "relaxed_in": "r²SCAN", "starting_structure": "a calculated one from the Alexandria database"}, "values": {"filled_shells": {"Zr 4d": {"electrons_per_atom": 1.7, "centre_eV": -2.87, "lower_mark_eV": -4.8, "upper_mark_eV": -1.0}, "Si 3p": {"electrons_per_atom": 0.9, "centre_eV": -3.83, "lower_mark_eV": -4.4, "upper_mark_eV": -2.0}, "O 2p": {"electrons_per_atom": 5.1, "centre_eV": -2.03, "lower_mark_eV": -4.5, "upper_mark_eV": -0.4}}, "shares_within_0.3_eV_of_the_valence_band_top_percent": {"O 2p": 95, "Zr 4d": 2, "Ca 3d": 1, "the rest": 3}, "shares_within_0.3_eV_of_the_conduction_band_bottom_percent": {"Zr 4d": 81, "O 2p": 7, "Ca 3d": 6, "Si 3p": 2, "the rest": 5}, "shares_of_the_highest_filled_state_percent": {"O 2p": 94, "Ca 3d": 1, "the rest": 4}, "shares_of_the_lowest_empty_state_percent": {"Zr 4d": 78, "Ca 3d": 9, "O 2p": 5, "Si 3p": 1, "the rest": 7}}, "ground_state": {"method": "r²SCAN", "program": "our DFT code", "energy_above_hull_meV_per_atom": 21, "magnetic_order": "none"}, "run_times": {"this_property": ["Our DFT code, r²SCAN single point with density of states, 2 runs (16 atoms, 100 k-points, 968-point k-mesh for the density of states): 24 to 25 s each on 16 vCPUs (AMD EPYC).", "Of these, the runs added for the analysis of the shells (methods run: r²SCAN) used 6.4 vCPU-minutes.", "Of these, the runs added for the analysis of the band edges (methods run: r²SCAN) used 6.7 vCPU-minutes.", "A calculation may also rest on runs that weren't added for it."]}}